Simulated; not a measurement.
{"material": "P6/mmm YbSi₂(11-20) on P-3m1 ZrTe₂(0001)", "family": "joints between two conductors", "design": {"substrate": "ZrTe2", "film": "YbSi2", "fit": 1}, "method": "One abrupt interface between two stoichiometric slabs in vacuum, at 0 K, with the film strained to the substrate. Indices are on the axes of each space group's standard setting. Each crystal was relaxed beforehand in r²SCAN+rVV10 in VASP. The learned potential PET-MAD ranked its faces and endings, and with D3 chose the arrangement, and but for magnetic metals and some other magnets set the film's thinning and inner displacements and each slab's far face, which DFT holds as they are. r²SCAN+rVV10 in our DFT code (PAW, 480 eV, dipole correction) relaxed up to 6 Å on each side of the interface, and the same atoms of each slab alone, for up to three pairs of endings. The values are those of the pair with the highest work of separation less the cost of its two cuts, which is the potential's less what the bare slabs gain in DFT.", "check_against_measurements": {"summary": "The works were compared with published values for 30 pairs. The 6 pairs of solid elements, whose values rest on estimated surface energies, were 0.27 J/m² off (root mean square), but the 24 of a metal on a carbide, nitride or boride, mostly measured as liquid drops and then raised by 28% (the median by which the solid metals' calculated surface energies exceed their liquids' measured surface tensions), were 1.3 J/m² too high on average, and their differences hardly beat predicting none (1.15 against 1.26 J/m²). The work functions of 41 faces, nearly all of elements, were 0.31 eV off, and 0.11 eV too low on average. Works between other compounds, and the distance, are unchecked. About a fifth of the library was added after this comparison: most of its magnets, ordered alloys and semimetals, every crystal of over 24 atoms, and those with Pr, Nd or a noble gas.", "properties": {"work of separation": {"bar": "missed, with an error in a change of 1.18 J/m², against a bar of 0.45 and 1.44 for predicting no change", "least_change_taken_as_resolved": "1.45 J/m²"}, "contact potential": {"bar": "missed, with an error in a change of 0.41 eV, against a bar of 0.30 and 0.82 for predicting no change", "least_change_taken_as_resolved": "0.45 eV"}}}, "warnings": ["Nothing tests how far the two crystals would react in time, or whether this interface could be grown. Other faces, endings or oxygen contents can give very different values."], "caution": "Some of these results are doubtful; see the notes after them.", "substrate": {"formula": "ZrTe2", "space_group": "P-3m1", "lattice_lengths_A": [3.989, 3.989, 6.779], "face": "(0001)", "cells_in_the_ending": 1, "outer_planes_before_relaxing": "Te, Zr at 1.8 Å", "on_the_relaxed_bare_face": "each element's outermost atom lies at a depth of 0.0 Å for Te and 1.8 Å for Zr", "bare_work_function_eV": 5.01}, "film": {"formula": "YbSi2", "space_group": "P6/mmm", "lattice_lengths_A": [3.996, 3.996, 4.191], "face": "(11-20)", "cells_in_the_ending": 1, "outer_planes_before_relaxing": "YbSi₂, YbSi₂ at 2.0 Å", "on_the_relaxed_bare_face": "each element's outermost atom lies at a depth of 0.0 Å for Si and 0.1 Å for Yb", "note": "The lattice lengths are the unstrained crystal's, and the bare levels the strained film's.", "bare_work_function_eV": 3.96}, "fit": "1 cell of YbSi₂(11-20) on 2 of ZrTe₂(0001), with [0001] along [11-20], in 27.6 Å² and 30 atoms; the film is strained by −0.2% and −4.8% in the plane and +1.9% along its normal", "values": {"work_of_separation_J_per_m2": 0.6, "shortest_distance_across_A": 3.41, "contact_potential_eV": -1.05}, "standard_errors": {}, "definitions": {"work_of_separation_J_per_m2": "The energy to part the interface into two relaxed slabs, with the film still strained.", "shortest_distance_across_A": "The shortest distance between an atom of the substrate and one of the film.", "contact_potential_eV": "The film's work function less the substrate's, on the bare faces that join."}, "search": ["the learned potential PET-MAD, with D3's dispersion, relaxed 32 placings, and has a work of separation of 0.69 J/m² for this one", "ZrTe₂ ends, before relaxing and in one cell of its face, in Te, Zr at 1.8 Å", "YbSi₂ ends, before relaxing and in one cell of its face, in YbSi₂, YbSi₂ at 2.0 Å", "the potential has no spin, and was given Ca in place of Yb"], "other_endings": [], "bonding": "shortest distance across 3.41 Å (Yb–Te, the film's atom first); contacts within 1.17 times their covalent radii and 0.7 Å of both atoms' shortest: Yb–Te 7.3 per nm² at 3.41 Å", "structure": {"cell_A": [[3.989, 0.0, 0.0], [0.0, 6.908, 0.0], [0.0, 0.0, 38.4]], "symbols": "Te Zr Te Te Zr Te Te Zr Te Te Zr Te Yb Si Si Yb Si Si Yb Si Si Yb Si Si Yb Si Si Yb Si Si", "substrate_atoms": 12, "positions_from_the_learned_potential_A": [[1.99, 1.15, 7.36], [3.98, 6.89, 9.13], [3.98, 2.3, 10.89], [1.98, 1.15, 14.11], [3.97, 0.06, 15.89], [3.97, 2.31, 17.72], [3.98, 4.6, 7.36], [1.98, 3.44, 9.13], [1.98, 5.75, 10.89], [3.98, 4.62, 14.18], [1.98, 3.4, 15.89], [1.98, 5.76, 17.65], [3.98, 2.56, 31.04], [1.98, 4.85, 31.0], [1.99, 0.28, 30.99], [3.98, 6.02, 28.92], [1.98, 1.39, 28.94], [1.99, 3.73, 28.94], [3.98, 2.56, 26.86], [1.99, 4.85, 26.87], [1.98, 0.26, 26.87], [3.98, 6.01, 24.85], [1.99, 1.39, 24.84], [1.98, 3.72, 24.84], [3.98, 2.57, 22.79], [1.98, 4.86, 22.78], [1.99, 0.27, 22.76], [3.98, 6.05, 20.26], [1.98, 1.41, 20.74], [1.99, 3.74, 20.75]], "relaxed_positions_A": [[1.99, 1.15, 7.36], [3.98, 6.89, 9.13], [3.98, 2.3, 10.89], [1.98, 1.16, 14.14], [3.98, 0.06, 15.92], [3.98, 2.33, 17.71], [3.98, 4.6, 7.36], [1.98, 3.44, 9.13], [1.98, 5.75, 10.89], [3.98, 4.65, 14.17], [1.98, 3.45, 15.9], [1.98, 5.77, 17.72], [3.98, 2.57, 30.9], [1.98, 4.85, 30.86], [1.99, 0.28, 30.86], [3.98, 6.02, 28.78], [1.98, 1.39, 28.8], [1.99, 3.73, 28.8], [3.98, 2.56, 26.73], [1.99, 4.85, 26.74], [1.98, 0.27, 26.74], [3.98, 6.01, 24.78], [1.99, 1.4, 24.74], [1.98, 3.71, 24.74], [3.98, 2.56, 22.74], [1.99, 4.85, 22.71], [1.99, 0.27, 22.69], [3.98, 6.03, 20.48], [1.99, 1.39, 20.68], [1.99, 3.74, 20.7]], "largest_force_eV_per_A": 0.031}, "notes_on_the_results": {"warnings": ["ZrTe₂ has few states at its Fermi level, which its faces, strain or doping can therefore move, and it's calculated without spin–orbit coupling."]}, "run_times": ["structure search with the learned potential PET-MAD and D3 (30 atoms): 52 s on 16 vCPUs (AMD EPYC).", "r²SCAN+rVV10 relaxation of a slab in our DFT code, 2 runs (18 to 30 atoms): 131 to 216 s each on 16 vCPUs (Intel Xeon).", "r²SCAN+rVV10 single point of a slab in our DFT code, 2 runs (18 to 30 atoms): 144 to 735 s each on 16 vCPUs (Intel Xeon).", "r²SCAN+rVV10 relaxation of a slab in our DFT code (12 atoms): 16 s on 16 vCPUs (Intel Xeon).", "r²SCAN+rVV10 single point of a slab in our DFT code (12 atoms): 36 s on 16 vCPUs (Intel Xeon)."]}